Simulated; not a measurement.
{"formula": "BaTa2O6", "space_group": "P-31m", "property": "Seebeck coefficient against doping and temperature", "of": {"carriers": "holes"}, "method": {"name": "Boltzmann equation at a constant relaxation time, on HSE06's bands with spin–orbit coupling, as our own script fitted them to its levels and r²SCAN's", "program": "The DFT code and BoltzTraP2 26.3.1", "known_error": "In our only tests with gaps over 1 eV in r²SCAN, on three oxides and TiCoSb, whose gaps reach 2.2 eV, it fell short of all 14 measured coefficients, typically by a third."}, "notes": ["BoltzTraP2 interpolated the bands from 47 k-points that symmetry leaves distinct, and misses further points near the edges by about 3 meV.", "Each mass is that of one parabolic band with as many holes and the same conductivity or Seebeck coefficient.", "The values without an axis are for grains of all orientations side by side.", "While one sign of carrier conducts, the coefficient depends on how the relaxation time changes with energy, and not on its length. The second set of values has scattering in proportion to the density of states, which in doped crystals missed measurements by more, nearly always falling short, and sometimes had the wrong sign.", "Doping only moves the Fermi level in the static crystal's bands, which is crude at 10²¹ per cm³. Phonon drag and polarons are left out, and whether the crystal can be so doped or so heated isn't calculated.", "The remaining notes are on the crystal's structure and ground state.", "In a wide-gap oxide of Ti, V, Nb, Ta, Mo or W, the gap in r²SCAN is typically 0 to 15% below the measured edge of absorption, by our tests."], "values": {"net_doping_per_cm3": [1e+18, 1e+19, 1e+20, 1e+21], "seebeck_coefficient_microvolt_per_K": {"300 K": [507, 312, 137, 72], "600 K": [628, 431, 246, 132], "900 K": [727, 530, 338, 180]}, "seebeck_coefficient_with_scattering_by_density_of_states_microvolt_per_K": {"300 K": [448, 255, 89, -35], "600 K": [545, 348, 159, 6], "900 K": [619, 421, 227, 54]}, "seebeck_coefficient_by_axis_microvolt_per_K": {"a": {"300 K": [510, 315, 140, 61], "600 K": [625, 427, 241, 117], "900 K": [716, 518, 326, 166]}, "c": {"300 K": [501, 305, 131, 97], "600 K": [637, 441, 260, 163], "900 K": [751, 553, 362, 206]}}, "conductivity_over_relaxation_time_1e18_per_ohm_m_s": {"300 K": [0.024, 0.23, 2.2, 15], "600 K": [0.019, 0.19, 1.8, 12], "900 K": [0.013, 0.13, 1.2, 9.6]}, "conductivity_over_relaxation_time_by_axis_1e18_per_ohm_m_s": {"a": {"300 K": [0.025, 0.24, 2.3, 15], "600 K": [0.02, 0.2, 1.9, 12], "900 K": [0.013, 0.13, 1.2, 9.3]}, "c": {"300 K": [0.022, 0.21, 1.9, 14], "600 K": [0.017, 0.17, 1.6, 12], "900 K": [0.013, 0.13, 1.2, 10]}}, "fermi_level_below_the_valence_band_top_eV": {"300 K": [-0.09, -0.03, 0.06, 0.23], "600 K": [-0.24, -0.12, 0.01, 0.18], "900 K": [-0.45, -0.27, -0.08, 0.12]}, "conductivity_mass_in_electron_masses": {"300 K": [1.2, 1.2, 1.3, 1.9], "600 K": [1.5, 1.5, 1.6, 2.3], "900 K": [2.2, 2.2, 2.3, 2.9]}, "seebeck_mass_in_electron_masses": {"300 K": [1.1, 1.1, 1.2, 2.5], "600 K": [1.4, 1.4, 1.5, 2.6], "900 K": [2.0, 2.0, 2.1, 2.7]}, "highest_power_factor_over_relaxation_time_1e10_W_per_m_K2_s": {"300 K": 7.7, "600 K": 22, "900 K": 31}, "doping_at_that_power_factor_per_cm3": {"300 K": 1e+21, "600 K": 1e+21, "900 K": 1e+21}, "seebeck_coefficient_at_that_power_factor_microvolt_per_K": {"300 K": 72, "600 K": 132, "900 K": 180}, "with_a_coefficient_of_at_least_100_microvolt_per_K": {"highest_power_factor_over_relaxation_time_1e10_W_per_m_K2_s": {"300 K": 4.2}, "doping_at_that_power_factor_per_cm3": {"300 K": 1e+20}, "seebeck_coefficient_at_that_power_factor_microvolt_per_K": {"300 K": 130}}, "gap_of_these_bands_eV": 5.92}, "structure": {"cell": {"a": 5.351, "c": 5.679}, "sites": [["Ba", "1a", 0, 0, 0], ["Ta", "2d", "1/3", "2/3", 0.5], ["O", "6k", 0.3953, 0, 0.303]], "relaxed_in": "r²SCAN", "starting_structure": "a calculated one from the Alexandria database"}, "ground_state": {"method": "r²SCAN", "program": "dft", "energy_above_hull_meV_per_atom": 17, "magnetic_order": "none"}, "notes_on_the_results": {"notes": ["The bands are r²SCAN's, corrected by a fit to HSE06's own levels at 43 k-points. Near the edges the fit misses a point that is left out of it by about 3 meV, on average.", "The bands have a gap of 5.92 eV, against a gap of 4.82 eV in r²SCAN with spin–orbit coupling.", "Within 0.3 eV of their top, the valence bands have maxima at Γ (one valley), at a point near k = (0.67, −0.33, 0.15) (2 valleys, shared by 2 bands, 0.24 eV lower) and at L (3 valleys, 0.29 eV lower). Here k is in the reciprocal axes of the conventional cell. Valleys with a barrier of under 15 meV between them count as one.", "The highest power factor is sought among the dopings of 10¹⁷ to 10²¹ per cm³ that give the coefficient the carriers' own sign, and leave the Fermi level within 0.5 eV of the gap. At 300, 600 and 900 K it is still rising at one of those limits. At 300 K its coefficient is under 100 μV/K in size, so the carriers' own conduction of heat would leave a poor thermoelectric.", "The remaining notes are on the crystal's structure and ground state.", "The crystal lies 17 meV per atom above another structure of this formula, one built by analogy with a form of BaNb₂O₆, in space group Pbam."]}, "run_times": {"this_property": ["r²SCAN+SOC single point with band energies, 2 runs (9 atoms, 81 k-points): 11 s (bands at 44 k-points) and 11 s (bands at 54 k-points) on 16 vCPUs (AMD EPYC).", "r²SCAN+SOC single point with band energies, 2 runs (9 atoms, 81 k-points): 14 s (bands at 13 k-points) and 15 s (bands at 12 k-points) on 4 vCPUs (AMD EPYC).", "Gaussian-process model of a hybrid's correction to the bands, 3 runs: 1 to 2 s each on 4 vCPUs (AMD EPYC), summing to 4 s.", "HSE06+SOC single point with band energies, 2 runs (9 atoms, 4×4×4 k-mesh, light settings): 77 s (bands at 12 k-points) and 99 s (bands at 18 k-points) on 16 vCPUs (AMD EPYC).", "BoltzTraP2, band interpolation and Boltzmann transport (9 atoms, 12 bands, 47 irreducible k-points): 8 s on 4 vCPUs (AMD EPYC).", "BoltzTraP2, band interpolation and search for valleys (9 atoms, 12 bands, 47 irreducible k-points): 3 s on 4 vCPUs (AMD EPYC).", "Together these used 56 vCPU-minutes."]}}